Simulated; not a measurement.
{"formula": "CsAgMnSe2", "space_group": "I-4m2", "property": "magnetic ordering temperature, exchange couplings and magnons", "method": {"name": "r²SCAN linear response, with a classical Monte Carlo", "program": "The DFT code and UppASD 6.0.2"}, "notes": ["The spins are turned slightly, with all the electrons free to relax, and the energy is mapped on E = −Σ J e·e over pairs of unit vectors, so a positive J favours parallel spins.", "The magnons are from linear spin-wave theory without anisotropy.", "The Curie–Weiss temperature is much rougher than an ordering temperature, and can have the wrong sign where couplings compete.", "A coupling's neighbours are the number of such pairs that an atom of its first site has, on average.", "With the same couplings, quantum spins S would have mean-field and Curie–Weiss temperatures (S + 1)/S times as large as these classical ones.", "The remaining notes are on the crystal's structure and ground state.", "Without a U, the gap in r²SCAN+rVV10 of a compound with moments on an open d shell can be several times too narrow.", "r²SCAN+rVV10 can choose the wrong magnetic order, or give one to a crystal that really has none."], "caution": "Some of these results are doubtful; see the notes after them.", "values": {"neel_temperature_K": 104, "mean_field_temperature_K": 252, "curie_weiss_temperature_K": -254, "model_keeps_the_order": true, "magnon_bandwidth_meV": 27, "fastest_magnon_speed_km_per_s": 12, "slowest_magnon_speed_km_per_s": 0.06, "mean_spins_with_what_they_induce_μB": {"Mn": 4.9}, "chief_couplings": [{"pair": "Mn–Mn", "distance_Å": 4.29, "neighbours": 4, "spins": "opposed", "J_meV": -16.2}, {"pair": "Mn–Mn", "distance_Å": 6.07, "neighbours": 4, "spins": "parallel", "J_meV": 0.23}, {"pair": "Mn–Mn", "distance_Å": 7.95, "neighbours": 8, "spins": "half opposed", "J_meV": -0.16}]}, "structure": {"cell": {"a": 4.29, "c": 14.689}, "sites": [["Cs", "2a", 0, 0, 0], ["Ag", "2c", 0, 0.5, 0.25], ["Mn", "2d", 0, 0.5, 0.75], ["Se", "4e", 0, 0, 0.3549]], "relaxed_in": "r²SCAN+rVV10", "starting_structure": "a guess, made by putting other elements into another crystal's structure, and relaxing or resizing it with learned potentials"}, "ground_state": {"method": "r²SCAN+rVV10", "program": "dft", "energy_above_hull_meV_per_atom": 11, "magnetic_order": "antiferromagnetic"}, "notes_on_the_results": {"notes": ["In this calculation it is an insulator.", "All of one atom's couplings add up to: Mn +65.3 meV. In such a sum each counts as positive where it favours this order. The model fades them out between 7 and 14 Å, and each sum is of the faded ones, though the chief couplings are given whole. In the model, parallel spins lie 65 meV per spin above this order, with the structure held.", "In the model this order is stable against every small turn, so no spiral, canting or other order lies lower.", "In one direction its order has next to no stiffness, since its layers or chains are hardly coupled or since couplings cancel, and a lone layer or chain of such spins never quite orders. So the Monte Carlo's figure is only an estimate: the temperature at which the order spreads across the finite sample that was simulated, or across one of its layers. Whether and where the real crystal orders would depend on its anisotropy and on quantum fluctuations, which are left out.", "The response is on a k-mesh of 90 points, with a smearing of 0.05 eV.", "For Cr, Mn, Fe and Ni, r²SCAN's couplings are usually too strong (judging by Alaei et al., arXiv:2504.15764). Classical spins order too low, which partly hides that in the temperature."]}, "run_times": {"this_property": ["r²SCAN single point (10 atoms, 75 k-points, spin-polarised, light settings): 24 s on 4 vCPUs (Intel Xeon).", "r²SCAN single point with exchange couplings (10 atoms, 90 k-points, spin-polarised): 3.5 min on 16 vCPUs (Intel Xeon).", "UppASD, classical Heisenberg Monte Carlo temperature scan with the model's ground state and spin waves (2 spins and 84 couplings per cell, supercells of some thousands of spins): 3.6 min on 2 vCPUs (AMD EPYC).", "Together these used 65 vCPU-minutes."]}}